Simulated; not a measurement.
{"formula": "Zn3Ga2Cr12S24", "space_group": "I-4m2", "property": "band gap", "method": {"name": "HSE06, without phonons or spin–orbit coupling", "program": "dft", "known_error": "In our tests on 44 magnetic insulators of 3d metals, HSE06 missed the measured gap, mostly an edge of absorption, by 0.7 eV on average, and was usually too wide."}, "notes": ["Whether the gap is direct is left open, since the calculated cell is nearly 3 copies of a smaller one, whose bands it folds together.", "HSE06 can open a false gap in a magnetic chalcogenide, pnictide or intermetallic compound of V, Cr, Fe, Co or Ni that is really a metal, or make a real gap far too wide: in one of our tests three times the measured one.", "The remaining notes are on the crystal's structure and ground state.", "r²SCAN can choose the wrong magnetic order, or give one to a crystal that really has none."], "caution": "The crystal's structure or ground state is in some doubt; see the notes after the results.", "values": {"band_gap_eV": 1.73, "gap_type": null, "least_direct_gap_eV": null}, "structure": {"cell": {"a": 7.064, "c": 29.914}, "sites": [["Zn", "2a", 0, 0, 0], ["Zn", "4f", 0, 0.5, 0.0826], ["Ga", "4e", 0, 0, 0.3305], ["Cr", "8i", 0.2376, 0, 0.7932], ["Cr", "8i", 0.2478, 0, 0.126], ["Cr", "8i", 0.2503, 0, 0.4579], ["S", "8i", 0.2302, 0, 0.5381], ["S", "8i", 0.2302, 0, 0.8728], ["S", "8i", 0.2313, 0, 0.2046], ["S", "8i", 0.2645, 0, 0.3766], ["S", "8i", 0.268, 0, 0.7117], ["S", "8i", 0.2698, 0, 0.0446]], "relaxed_in": "r²SCAN", "starting_structure": "a guess, made by putting other elements into another crystal's structure, and relaxing or resizing it with learned potentials"}, "ground_state": {"method": "r²SCAN", "program": "dft", "energy_above_hull_meV_per_atom": 0, "band_gap_eV": 0.89, "magnetic_order": "ferrimagnetic", "kind_of_order_is_decided_in_this_method": false}, "notes_on_the_results": {"notes": ["The remaining notes are on the crystal's structure and ground state.", "The magnetic order is undecided, since the lowest states are too close to rank with confidence.", "The gap depends on the order: in r²SCAN and on the same k-points, another state, with opposed spins and no net moment, has a gap that is 0.44 eV wider."]}, "run_times": {"this_property": ["HSE06 single point with band energies (41 atoms, 9 k-points, bands at 6 k-points, spin-polarised): 89 s on 32 vCPUs (AMD EPYC)."]}}